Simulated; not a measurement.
{"formula": "CdAl2Te3Se", "space_group": "P1", "property": "spin–orbit splittings at the band edges", "method": {"name": "r²SCAN with spin–orbit coupling", "program": "dft", "known_error": "In our tests on 11 semiconductors with no atom heavier than tellurium, r²SCAN's split-off energies were typically 5% under the measured ones (in Carrier and Wei, arXiv:cond-mat/0403409), while its gaps are usually too narrow, and its spin splittings have had only one test against measurement (Sakano et al., arXiv:1205.3005)."}, "notes": ["The bands, and so the gap, were made self-consistent with spin–orbit coupling, with no atom moved.", "The remaining notes are on the crystal's structure and ground state.", "The gap in r²SCAN+rVV10 is typically 20 to 30% too narrow, by our tests.", "With spin–orbit coupling a gap in r²SCAN+rVV10 is usually too narrow, so it needn't be nearer the real one than the gap without."], "structure": {"cell": {"a": 6.077, "b": 6.121, "c": 7.141, "alpha": 115.03, "beta": 113.87, "gamma": 91.07}, "sites": [["Cd", "1a", 0, 0, 0], ["Al", "1a", 0.5167, 0.5174, 0.9951], ["Al", "1a", 0.7508, 0.2777, 0.5139], ["Te", "1a", 0.139, 0.1337, 0.7232], ["Te", "1a", 0.3988, 0.8732, 0.2798], ["Te", "1a", 0.8944, 0.4279, 0.2789], ["Se", "1a", 0.6102, 0.6111, 0.736]], "relaxed_in": "r²SCAN+rVV10", "starting_structure": "a calculated one from the Open Quantum Materials Database"}, "values": {"r²SCAN_gap_without_the_coupling_eV": 2.23, "r²SCAN_gap_with_the_coupling_eV": 2.03, "valence_top_at": "Γ", "conduction_bottom_at": "Γ", "valence_split_off_energy_eV": 0.71, "valence_spin_splitting_meV": 0, "valence_spin_splitting_coefficient_α_eV_Å": 0.05, "conduction_spin_splitting_meV": 0, "conduction_spin_splitting_coefficient_α_eV_Å": 0.16}, "ground_state": {"method": "r²SCAN+rVV10", "program": "dft", "energy_above_hull_meV_per_atom": 11, "magnetic_order": "none"}, "notes_on_the_results": {"notes": ["Without the coupling, the valence edge at Γ has three levels within 229 meV. With it, the second pair of levels there lies 132 meV lower than the first, and the third 799 meV lower. That fits one threefold level which the crystal field has split, with a split-off energy of 710 meV, though the levels' orbitals weren't examined.", "Without the coupling, the conduction edge isn't a threefold level that lies clear of the other bands, so it gets no split-off energy.", "Spins at the valence edge: the band's two branches lie within 1 meV of each other. Near Γ they part by 2αk, with a linear coefficient α of 0.05 eV Å roughly along [1 3 1], under 0.05 roughly along [1 0 0], and next to nothing at right angles to both. The spins keep mostly to one axis, roughly along [1 0 1]. Their component along it makes up 95% of their squared length, with each direction of k weighted by its splitting squared. But the spin–orbit field that splits the branches keeps less to one axis than the spins do, since they follow it more fully along some axes than along others. The field's share, which is the largest α² over the sum of α² along α's three principal axes, is 89%, and counts as the overall share. Rashba's pattern makes up 49% of the spins' squared length, with the same weights.", "Spins at the conduction edge: the band's two branches lie within 1 meV of each other. Near Γ they part by 2αk, with a linear coefficient α of 0.16 eV Å roughly across [2 0 3] and next to nothing along it. The spins turn the opposite way to k as k goes round the point, in Dresselhaus's pattern. Their component along any one axis makes up at most 57% of their squared length, with each direction of k weighted by its splitting squared. Rashba's pattern makes up 12% of the spins' squared length, with the same weights."]}, "run_times": {"this_property": ["r²SCAN single point, 2 runs (7 atoms): 19 s (48 k-points) and 50 s (180 k-points) on 4 vCPUs (Intel Xeon).", "r²SCAN single point with band energies (7 atoms, 48 k-points, bands at 196 k-points): 7 s on 16 vCPUs (AMD EPYC).", "r²SCAN single point with band energies (7 atoms, 48 k-points, bands at 29 k-points): 26 s on 4 vCPUs (Intel Xeon).", "r²SCAN+SOC single point with band energies (7 atoms, 48 k-points, with a search for the band edges over many further k-points): 71 s on 16 vCPUs (Intel Xeon).", "Together these used 27 vCPU-minutes."]}}